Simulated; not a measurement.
{"series": "XPS lines: F at the O vacancy of amorphous Al₂O₃ in a stack of amorphous Al₂O₃ on amorphous In₃GaZn₂O₈, by its depth at interface 1, amorphous In₃GaZn₂O₈ under amorphous Al₂O₃", "what_changes": "its depth, and with it the local bonds and strain, which differ from site to site. The atom with the hole differs too, as each member says", "about": "These values are gathered from the members' own records, and the series may have further members that aren't given here. A pair of members is compared in the methods that have both. The methods disagree on it if two put it in opposite orders, each by more than any stated margin, and it's otherwise too close to tell if one is within that margin. Signs are counted likewise. A percentage is null where the mean size is within the margin. Agreement between methods doesn't show that they're right.", "quantities": [{"quantity": "the change that the defect makes in an atom's Al 2p binding energy, in eV, with the defect in charge +1", "methods_and_checks": ["XPS binding energies by ΔSCF in VASP 6.6.1, with plane waves to 420 eV and PAW potentials, in the screened hybrid HSE06, the meta-GGA r²SCAN and the GGA PBEsol, each self-consistent. A binding energy is the total energy with one core electron taken from one atom, less the ground state's, with the atoms held. The valence electrons relax about the hole. The hole is spherical and has no spin, and the other core electrons are frozen, so there are no multiplets, spin–orbit splittings, satellites or widths. The structures were relaxed beforehand in our DFT code's HSE06. The runs have the one k-point (¼, ¼, ¼). The electron leaves the cell, and the hole's periodic images are removed by this study's own solution of Komsa and Pasquarello's model, with the layers' calculated optical permittivities. That leaves a lone hole at its nearest interface, with the thick layer on each side going on for ever, and with any layer of under 8.5 Å between them as it is. No layer has free carriers. The defect has the lowest form that a search found near its site, from starts that were built by rule or proposed by learned potentials. It's named as it was built, and its bonds show what it became. Only a few of the added and near atoms have a hole. Most near ones were picked for a bond to an added atom or for the largest change of their potential in our DFT code, so they aren't typical. Each charge has the spin that a search for lower electronic states found in our DFT code, and keeps it with the hole. Of the charges that stayed at the defect, those given are up to three that HSE06 has lowest as the Fermi level crosses the upper half of the gap of amorphous In₃GaZn₂O₈, with the one at its top, and the neutral one of a bare O vacancy. None under −4 was tried, and those over +4 only for some impurities and added protons. The defect's own images are removed by that model too, with static permittivities, and its cell is lined up with the clean stack at the far atoms. Each binding energy is calculated as a difference from the same line in a gas, and put on an absolute scale by the measured Al 2p at 79.33 eV in Al(C₅H₇O₂)₃ (as given in Schaaf, Lawrence Berkeley Laboratory preprint LBL-4176, 1975, on an old scale that is probably about 0.2 eV low). A shift uses no measured value. The valence edge of amorphous In₃GaZn₂O₈ is its bulk's, at the layer's middle in the clean stack, in each functional's own bands, and a crystal's includes spin–orbit coupling. Its distance from this cell's last filled level is our DFT code's, with r²SCAN's for PBEsol. A measurement from the Fermi level is higher by that level's height over the edge. Against measurements, this study's HSE06 values (r²SCAN's at metals) were off on average by 0.32 eV (28.4%) in 55 shifts of atoms at interfaces or defects (with the right sign in 50 of the 51 of 0.3 eV or more), 0.33 eV (12.1%) in 16 shifts between layers (with the right sign in 16 of the 16 of 0.3 eV or more) and 0.42 eV (42% of a typical shift of 1 eV) in 38 lines counted from another element's or from a metal's Fermi level. Our marks are 25% with nine right signs in ten for each of the first two groups, and 0.5 eV for the third. By those, the first misses. Without GeO₂'s values, whose miss led us to change Ge's PAW file, the first group was 0.29 eV (26.6%) off, and the first misses. 49 more measured values have no calculated one. A measured peak's assignment to a bonding is itself often inferred, and some were measured on another shell, as Ga's and Ge's 3d. As a test of the frozen core, HSE06's shifts between gas molecules were set against all-electron ΔSCF in PySCF: Al 2p was, on average over 2 shifts, 0.15 eV (12%) off. Each value is one atom's, in one small model, and atoms of one bonding differ by a few tenths of an eV in a glass. The core is frozen but for the hole."], "members": [{"member": "a vacancy of O, with F (built at O101), 1.8 Å into the amorphous Al₂O₃ from interface 1: Al178, bonded to the added F, with bonds to four O and one F", "note": "With the defect in charge +1, 13 bonds beyond the defect's own atoms have formed or broken, so the changes include a rearrangement of the stack.", "HSE06": 0.97, "r²SCAN": 0.97, "PBEsol": 0.9}, {"member": "a vacancy of O, with F (built at O79), 5.1 Å into the amorphous Al₂O₃ from interface 1: Al174, 2.5 Å from the defect's centre, with bonds to four O", "HSE06": 0.69, "r²SCAN": 0.67, "PBEsol": 0.65}], "agreement": {"margin": 0.1, "all methods": {"on_each_member's_sign": {"agree": 2, "disagree": 0}, "on_each_pair's_order": {"agree": 1, "disagree": 0}}, "r²SCAN against HSE06": {"on_each_member's_sign": {"agree": 2, "disagree": 0}, "on_each_pair's_order": {"agree": 1, "disagree": 0}, "mean_difference": -0.01, "mean_absolute_difference_as_percent_of_the_mean_size": 1.2, "mean_absolute_difference_in_changes_between_members_as_percent_of_their_mean_size": 7.1}, "PBEsol against HSE06": {"on_each_member's_sign": {"agree": 2, "disagree": 0}, "on_each_pair's_order": {"agree": 1, "disagree": 0}, "mean_difference": -0.055, "mean_absolute_difference_as_percent_of_the_mean_size": 6.6, "mean_absolute_difference_in_changes_between_members_as_percent_of_their_mean_size": 10.7}}}, {"quantity": "the added atom's F 1s binding energy on a scale that puts the mean O 1s line of the amorphous Al₂O₃ at 531 eV, in eV, with the defect in charge +1", "methods_and_checks": ["XPS binding energies by ΔSCF in VASP 6.6.1, with plane waves to 420 eV and PAW potentials, in the screened hybrid HSE06, the meta-GGA r²SCAN and the GGA PBEsol, each self-consistent. A binding energy is the total energy with one core electron taken from one atom, less the ground state's, with the atoms held. The valence electrons relax about the hole. The hole is spherical and has no spin, and the other core electrons are frozen, so there are no multiplets, spin–orbit splittings, satellites or widths. The structures were relaxed beforehand in our DFT code's HSE06. The runs have the one k-point (¼, ¼, ¼). The electron leaves the cell, and the hole's periodic images are removed by this study's own solution of Komsa and Pasquarello's model, with the layers' calculated optical permittivities. That leaves a lone hole at its nearest interface, with the thick layer on each side going on for ever, and with any layer of under 8.5 Å between them as it is. No layer has free carriers. The defect has the lowest form that a search found near its site, from starts that were built by rule or proposed by learned potentials. It's named as it was built, and its bonds show what it became. Only a few of the added and near atoms have a hole. Most near ones were picked for a bond to an added atom or for the largest change of their potential in our DFT code, so they aren't typical. Each charge has the spin that a search for lower electronic states found in our DFT code, and keeps it with the hole. Of the charges that stayed at the defect, those given are up to three that HSE06 has lowest as the Fermi level crosses the upper half of the gap of amorphous In₃GaZn₂O₈, with the one at its top, and the neutral one of a bare O vacancy. None under −4 was tried, and those over +4 only for some impurities and added protons. The defect's own images are removed by that model too, with static permittivities, and its cell is lined up with the clean stack at the far atoms. Each binding energy is calculated as a difference from the same line in a gas, and put on an absolute scale by the measured F 1s at 694.23 eV in HF (as given in Huang, J. Chem. Theory Comput., 20, 7990, 2024). A shift uses no measured value. The valence edge of amorphous In₃GaZn₂O₈ is its bulk's, at the layer's middle in the clean stack, in each functional's own bands, and a crystal's includes spin–orbit coupling. Its distance from this cell's last filled level is our DFT code's, with r²SCAN's for PBEsol. A measurement from the Fermi level is higher by that level's height over the edge. Against measurements, this study's HSE06 values (r²SCAN's at metals) were off on average by 0.32 eV (28.4%) in 55 shifts of atoms at interfaces or defects (with the right sign in 50 of the 51 of 0.3 eV or more), 0.33 eV (12.1%) in 16 shifts between layers (with the right sign in 16 of the 16 of 0.3 eV or more) and 0.42 eV (42% of a typical shift of 1 eV) in 38 lines counted from another element's or from a metal's Fermi level. Our marks are 25% with nine right signs in ten for each of the first two groups, and 0.5 eV for the third. By those, the first misses. Without GeO₂'s values, whose miss led us to change Ge's PAW file, the first group was 0.29 eV (26.6%) off, and the first misses. 49 more measured values have no calculated one. A measured peak's assignment to a bonding is itself often inferred, and some were measured on another shell, as Ga's and Ge's 3d. As a test of the frozen core, HSE06's shifts between gas molecules were set against all-electron ΔSCF in PySCF: F 1s was, on average over 9 shifts, 0.05 eV (3%) off, mostly too large. Each value is a layer's mean, in one small model, and atoms of one bonding differ by a few tenths of an eV in a glass. The core is frozen but for the hole."], "members": [{"member": "a vacancy of O, with F (built at O101), 1.8 Å into the amorphous Al₂O₃ from interface 1: F271, added, with bonds to two Al", "note": "With the defect in charge +1, 13 bonds beyond the defect's own atoms have formed or broken, so the changes include a rearrangement of the stack.", "HSE06": 687.17, "r²SCAN": 687.21, "PBEsol": 686.97}, {"member": "a vacancy of O, with F (built at O79), 5.1 Å into the amorphous Al₂O₃ from interface 1: F271, added, with bonds to two Al", "HSE06": 687.17, "r²SCAN": 687.25, "PBEsol": 687.02}], "agreement": {"margin": 0.1, "all methods": {"on_each_member's_sign": {"agree": 2, "disagree": 0}, "on_each_pair's_order": {"agree": 0, "disagree": 0, "too_close_to_tell": 1}}, "r²SCAN against HSE06": {"on_each_member's_sign": {"agree": 2, "disagree": 0}, "on_each_pair's_order": {"agree": 0, "disagree": 0, "too_close_to_tell": 1}, "mean_difference": 0.06, "mean_absolute_difference_as_percent_of_the_mean_size": 0.0, "mean_absolute_difference_in_changes_between_members_as_percent_of_their_mean_size": null}, "PBEsol against HSE06": {"on_each_member's_sign": {"agree": 2, "disagree": 0}, "on_each_pair's_order": {"agree": 0, "disagree": 0, "too_close_to_tell": 1}, "mean_difference": -0.175, "mean_absolute_difference_as_percent_of_the_mean_size": 0.0, "mean_absolute_difference_in_changes_between_members_as_percent_of_their_mean_size": null}}}, {"quantity": "the change that the defect makes in an atom's O 1s binding energy, in eV, with the defect in charge +1", "methods_and_checks": ["XPS binding energies by ΔSCF in VASP 6.6.1, with plane waves to 420 eV and PAW potentials, in the screened hybrid HSE06, the meta-GGA r²SCAN and the GGA PBEsol, each self-consistent. A binding energy is the total energy with one core electron taken from one atom, less the ground state's, with the atoms held. The valence electrons relax about the hole. The hole is spherical and has no spin, and the other core electrons are frozen, so there are no multiplets, spin–orbit splittings, satellites or widths. The structures were relaxed beforehand in our DFT code's HSE06. The runs have the one k-point (¼, ¼, ¼). The electron leaves the cell, and the hole's periodic images are removed by this study's own solution of Komsa and Pasquarello's model, with the layers' calculated optical permittivities. That leaves a lone hole at its nearest interface, with the thick layer on each side going on for ever, and with any layer of under 8.5 Å between them as it is. No layer has free carriers. The defect has the lowest form that a search found near its site, from starts that were built by rule or proposed by learned potentials. It's named as it was built, and its bonds show what it became. Only a few of the added and near atoms have a hole. Most near ones were picked for a bond to an added atom or for the largest change of their potential in our DFT code, so they aren't typical. Each charge has the spin that a search for lower electronic states found in our DFT code, and keeps it with the hole. Of the charges that stayed at the defect, those given are up to three that HSE06 has lowest as the Fermi level crosses the upper half of the gap of amorphous In₃GaZn₂O₈, with the one at its top, and the neutral one of a bare O vacancy. None under −4 was tried, and those over +4 only for some impurities and added protons. The defect's own images are removed by that model too, with static permittivities, and its cell is lined up with the clean stack at the far atoms. Each binding energy is calculated as a difference from the same line in a gas, and put on an absolute scale by the measured O 1s at 539.9 eV in H₂O (as given in Huang, J. Chem. Theory Comput., 20, 7990, 2024). A shift uses no measured value. The valence edge of amorphous In₃GaZn₂O₈ is its bulk's, at the layer's middle in the clean stack, in each functional's own bands, and a crystal's includes spin–orbit coupling. Its distance from this cell's last filled level is our DFT code's, with r²SCAN's for PBEsol. A measurement from the Fermi level is higher by that level's height over the edge. Against measurements, this study's HSE06 values (r²SCAN's at metals) were off on average by 0.32 eV (28.4%) in 55 shifts of atoms at interfaces or defects (with the right sign in 50 of the 51 of 0.3 eV or more), 0.33 eV (12.1%) in 16 shifts between layers (with the right sign in 16 of the 16 of 0.3 eV or more) and 0.42 eV (42% of a typical shift of 1 eV) in 38 lines counted from another element's or from a metal's Fermi level. Our marks are 25% with nine right signs in ten for each of the first two groups, and 0.5 eV for the third. By those, the first misses. Without GeO₂'s values, whose miss led us to change Ge's PAW file, the first group was 0.29 eV (26.6%) off, and the first misses. 49 more measured values have no calculated one. A measured peak's assignment to a bonding is itself often inferred, and some were measured on another shell, as Ga's and Ge's 3d. Of the shifts in the first two groups, O's 12 were 0.50 eV (32.1%) off. As a test of the frozen core, HSE06's shifts between gas molecules were set against all-electron ΔSCF in PySCF: O 1s was, on average over 15 shifts, 0.02 eV (1%) off. Each value is one atom's, in one small model, and atoms of one bonding differ by a few tenths of an eV in a glass. The core is frozen but for the hole."], "members": [{"member": "a vacancy of O, with F (built at O101), 1.8 Å into the amorphous Al₂O₃ from interface 1: O137, 2.7 Å from the defect's centre, with bonds to three Al", "note": "With the defect in charge +1, 13 bonds beyond the defect's own atoms have formed or broken, so the changes include a rearrangement of the stack.", "HSE06": 0.91, "r²SCAN": 0.89, "PBEsol": 0.83}, {"member": "a vacancy of O, with F (built at O79), 5.1 Å into the amorphous Al₂O₃ from interface 1: O217, 2.7 Å from the defect's centre, with bonds to three Al", "HSE06": 0.83, "r²SCAN": 0.82, "PBEsol": 0.75}], "agreement": {"margin": 0.1, "all methods": {"on_each_member's_sign": {"agree": 2, "disagree": 0}, "on_each_pair's_order": {"agree": 0, "disagree": 0, "too_close_to_tell": 1}}, "r²SCAN against HSE06": {"on_each_member's_sign": {"agree": 2, "disagree": 0}, "on_each_pair's_order": {"agree": 0, "disagree": 0, "too_close_to_tell": 1}, "mean_difference": -0.015, "mean_absolute_difference_as_percent_of_the_mean_size": 1.7, "mean_absolute_difference_in_changes_between_members_as_percent_of_their_mean_size": null}, "PBEsol against HSE06": {"on_each_member's_sign": {"agree": 2, "disagree": 0}, "on_each_pair's_order": {"agree": 0, "disagree": 0, "too_close_to_tell": 1}, "mean_difference": -0.08, "mean_absolute_difference_as_percent_of_the_mean_size": 9.2, "mean_absolute_difference_in_changes_between_members_as_percent_of_their_mean_size": null}}}]}